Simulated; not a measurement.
{"formula": "Ba4GaAl3", "space_group": "Pmm2", "property": "relaxed structure and formation energy", "method": {"name": "r²SCAN", "program": "dft", "known_error": "On alloys and other crystals with few anions or none in our tests, it missed measured formation enthalpies by 0.05 eV per atom and volumes by 1.5% on average. Its competing phases and elements may have used any of our builds. Put on one zero, their energies agreed within 0.13 meV per atom in nine of ten, but about one magnetic run in fifty ended in another state."}, "notes": ["A learned potential took the relaxation's first steps, and DFT finished it. No distortion of lower symmetry was looked for, except any that an order of spins or orbitals brings, so the crystal may be unstable against one.", "The hull is built from a list of measured and predicted phases of these elements, in the same method. Most of those were relaxed by a learned potential and then loosely by DFT, which in a few left the potential's cell as it was.", "The states at the Fermi level are averaged over about 0.1 eV.", "A label such as Ba1 counts that element's sites, in the structure's order.", "The formation energy is relative to bcc Ba, α-Ga and fcc Al.", "Our list of phases has no other structure of this formula, so none was compared."], "caution": "Some of these results are doubtful; see the notes after them.", "structure": {"cell": {"a": 4.629, "b": 5.304, "c": 12.134}, "sites": [["Ba", "1a", 0, 0, 0], ["Ba", "1b", 0, 0.5, 0.491], ["Ba", "1c", 0.5, 0, 0.7072], ["Ba", "1d", 0.5, 0.5, 0.2081], ["Ga", "1a", 0, 0, 0.2978], ["Al", "1b", 0, 0.5, 0.7996], ["Al", "1c", 0.5, 0, 0.3986], ["Al", "1d", 0.5, 0.5, 0.906]], "relaxed_in": "r²SCAN", "before_relaxation": {"source": "a calculated one from the Alexandria database", "space_group": "Pmm2", "cell": {"a": 4.651, "b": 5.314, "c": 12.084}, "sites": [["Ba", "1a", 0, 0, 0], ["Ba", "1b", 0, 0.5, 0.4952], ["Ba", "1c", 0.5, 0, 0.7073], ["Ba", "1d", 0.5, 0.5, 0.2082], ["Ga", "1a", 0, 0, 0.2998], ["Al", "1b", 0, 0.5, 0.8014], ["Al", "1c", 0.5, 0, 0.4008], ["Al", "1d", 0.5, 0.5, 0.9052]]}}, "values": {"formation_energy_eV_per_atom": -0.259, "energy_above_hull_meV_per_atom": 63, "cohesive_energy_eV_per_atom": 2.98, "band_gap_eV": 0.0, "states_at_fermi_level_per_eV_per_atom": 0.8, "unenhanced_sommerfeld_coefficient_mJ_per_K2_per_mol_of_atoms": 1.88, "density_g_per_cm3": 3.9, "volume_Å3_per_atom": 37.24, "magnetic_order": "ferromagnetic", "kind_of_order_is_decided_in_this_method": true, "net_moment_μB_per_formula_unit": 2.33, "dimensions_of_bonding": 3, "is_polar": true, "nearest_neighbours_Å": {"Ga–Al": 2.62, "Al–Al": 2.65, "Ba–Al": 3.52, "Ba–Ga": 3.54}, "neighbours": {"Ba1": "6 Al (2 at 3.60 and 4 at 3.70 Å), 1 Ga at 3.61 Å and 6 Ba (2 at 4.24 and 4 at 4.33 Å)", "Ba2": "2 Ga at 3.54 Å, 5 Al (4 at 3.69 and 1 at 3.74 Å) and 6 Ba (2 at 4.14 and 4 at 4.39 Å)", "Ba3": "7 Al (2 at 3.58, 4 at 3.69 and 1 at 3.74 Å) and 8 Ba (2 at 4.24, 4 at 4.39 and 2 at 4.63 Å)", "Ba4": "3 Al (2 at 3.52 and 1 at 3.67 Å), 4 Ga at 3.68 Å and 6 Ba (2 at 4.14 and 4 at 4.33 Å)", "Ga": "2 Al at 2.62 Å (124° apart) and 7 Ba (2 at 3.54, 1 at 3.61 and 4 at 3.68 Å)", "Al1 and Al3": "2 Al at 2.65 Å (122° apart) and 7 Ba at 3.58 to 3.74 Å", "Al2": "2 Ga at 2.62 Å (124° apart) and 7 Ba (2 at 3.52, 4 at 3.69 and 1 at 3.74 Å)"}, "lowest_mixture_of_other_formulas": [{"formula": "Ba4Ga2Al3", "space_group": "P6_3/mmc", "share_of_atoms": 0.562, "formation_energy_eV_per_atom": -0.398, "structure_is_from": "our own calculations"}, {"formula": "Ba4Al5", "space_group": "P6_3/mmc", "share_of_atoms": 0.338, "formation_energy_eV_per_atom": -0.292, "structure_is_from": "the Materials Project"}, {"formula": "Ba", "share_of_atoms": 0.1}], "energy_above_that_mixture_meV_per_atom": 63}, "notes_on_the_results": {"notes": ["DFT often gives a metal weak moments that the real one lacks, so this one's may not be real."]}, "run_times": {"relaxation_and_ground_state": ["The learned potential PET-MAD, first guess at the structure, which DFT may not use (8 atoms): 18 s on 4 vCPUs (AMD EPYC).", "r²SCAN single point, 9 runs (8 atoms): from 9 s (120 k-points, light settings) to 41 s (120 k-points, spin-polarised, light settings) on 4 vCPUs (AMD EPYC), summing to 4.0 min.", "r²SCAN relaxation, 5 runs (8 atoms): from 15 s (294 k-points, 6 steps) to 71 s (288 k-points, spin-polarised, 9 steps) on 16 vCPUs, summing to 3.2 min.", "r²SCAN single point with band energies (8 atoms, 288 k-points, bands at 156 k-points, spin-polarised): 26 s on 16 vCPUs (AMD EPYC).", "Together these used 76 vCPU-minutes."]}}